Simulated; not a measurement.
{"formula": "BaSi2O5", "space_group": "Pnma", "property": "point defect", "of": {"defect": "N on O's site", "site": ["O", "4c", 0.3383, 0.25, 0.0446]}, "method": {"name": "r²SCAN supercell at one k-point, searched from several starting structures in PBEsol, relaxed in VASP, given its energies by single points in our DFT code, corrected for its size, and set against HSE06's band edges", "program": "VASP 6.6.1 for the supercells' structures, with our DFT code for their energies, our DFT code for the band edges and the permittivity, and pydefect 0.10.1 for the correction", "known_error": "Twenty-four acceptors' levels were 0.26 eV from measured ones on average, and mostly too deep; formation energies were 0.5 eV off for Schottky and Frenkel pairs, nearly all in halides, and a like calculation of neutral oxygen vacancies was 0.8 eV off. All those tests but the oxygen vacancies' had VASP's energies for the supercells, and not our DFT code's. The cells weren't relaxed again in our DFT code, which would usually change the energies only slightly. A capture's relaxation and emission peak are more sensitive to that."}, "notes": ["The remaining notes are on the crystal's structure and ground state.", "The gap in r²SCAN is typically 20 to 30% too narrow, by our tests."], "caution": "Some of these results are doubtful; see the notes after them.", "values": {"host_band_gap_eV": 6.6, "stable_charges": [0, -1], "further_charges_may_be_stable": true, "transition_levels": [{"charges": "0/-1", "above_valence_band_eV": 2.58, "below_conduction_band_eV": 4.03}], "formation_energy_with_fermi_level_at_valence_band_top_eV": {"0": 2.62, "-1": 5.2}, "formation_energy_with_fermi_level_in_mid_gap_eV": 1.9, "growth_for_these_energies": {"favours_the_defect": "most", "chemical_potentials_from_elements_at_0_K_eV": {"N": -1.03, "O": -3.6}, "in_equilibrium_with": ["N₂ gas at 1000 K and 1 bar", "solid Ba₃Si₆O₁₂N₂ from the Materials Project"]}, "unpaired_electrons": {"0": 1, "-1": 0}, "capture_of_a_carrier": {"charge_before": 0, "captures": "electron", "zero_phonon_line_eV": 4.03, "relaxation_energy_eV": 1.29, "mean_phonon_energy_meV": 85, "huang_rhys_factor": 15.2, "classical_barrier_to_nonradiative_capture_eV": 1.45, "emission_peak_if_radiative_eV": 2.74, "emission_width_at_300_K_eV": 0.81}}, "structure": {"cell": {"a": 13.56, "b": 7.699, "c": 4.632}, "sites": [["Ba", "4c", 0.0437, 0.25, 0.2155], ["Si", "8d", 0.1834, 0.5481, 0.6378], ["O", "4c", 0.3383, 0.25, 0.0446], ["O", "8d", 0.0865, 0.0374, 0.7618], ["O", "8d", 0.219, 0.0541, 0.3458]], "relaxed_in": "r²SCAN", "starting_structure": "a measured one from the Crystallography Open Database"}, "ground_state": {"method": "r²SCAN", "program": "our DFT code", "energy_above_hull_meV_per_atom": 0, "magnetic_order": "none"}, "notes_on_the_results": {"notes": ["Charges from +1 to −1 were calculated, in a supercell of 128 atoms whose images lie 12.0 Å apart. There, at one mean-value k-point, away from Γ, VASP relaxed eight defect structures with PBEsol, and then, with r²SCAN, the best at each charge that the defect held. A relaxation stops, often at its first step in the second functional, once it is predicted to gain under 4 meV more in the first or 8 meV in the second, and that gain is counted. One that runs out of steps may have up to 50 meV left. The size correction (after Kumagai and Oba) uses a static permittivity of 6.4 to 8.4 by axis. Of three sites it is on the one that is lowest at a charge of −1, by 0.06 and 1.12 eV in PBEsol. Its other charges were started only there, and on another site its levels may differ.", "Aligned by the mean electrostatic potential, HSE06's valence-band top lies 0.82 eV below r²SCAN's, and its conduction-band bottom 0.31 eV above r²SCAN's, whose gap is 5.47 eV with the supercell's settings. Unless it is said below, a deep level stays put while those edges move, so its depth changes by that edge's shift.", "The formation energies and levels are from single points in our DFT code with r²SCAN, at the same k-point, on the structures that VASP relaxed: the perfect cell's and the defect's at charges of +1, 0 and −1. The elements' energies are our DFT code's too, as the chemical potentials are. The structures, the spins, the orbitals that decide which states count and the relaxation that follows a capture are VASP's. So are r²SCAN's own gap and band edges above.", "At a charge of −1, it has 2 Si at 1.64 Å, where O had 2 Si at 1.64 Å. At a charge of 0, with one unpaired electron and 68% of the atoms' spin on one N, it has 2 Si at 1.71 Å, where O had 2 Si at 1.64 Å. At a charge of +1, it has 2 Si at 1.71 Å, where O had 2 Si at 1.64 Å.", "At a charge of 0 the defect can capture an electron from the conduction-band bottom, which frees 4.03 eV. The atoms then move, by 2.8 amu^½ Å in mass-weighted distance, and give 1.29 eV to phonons, so the emission peaks at 2.74 eV. Of that relaxation, 0.40 eV is the correction for the cell's size, mostly for the ions' polarisation beyond it. The motion and its forces are only those within the cell. By the forces that set off that motion, the phonons' mean energy is 85 meV, and so the Huang–Rhys factor is 15. That makes the band 0.78 eV wide at half its height in the cold, and 0.81 eV at 300 K. The two states' parabolas cross 1.5 eV up, which is the classical barrier to capture without light. Any error in HSE06's gap passes into these energies. Stiff modes rule the phonons' mean energy, so the Huang–Rhys factor is a lower bound. In our tests in GaN, this method's emission peaks were 0.15 to 0.9 eV too low.", "At a charge of +1, but for the move of the valence-band top to HSE06's, holes are bound hardly more deeply than in the perfect crystal, if at all, and may lie on the host. So that charge isn't counted. Whether a charge more positive than 0 is stable isn't known, since that turns on an energy that this method can't give.", "These numbers aren't settled, and are only for information. With the Fermi level at the valence-band top, the formation energy came out at 2.30 eV at a charge of +1. Counted from the valence-band top, the runs put the level (+1/0) at 0.32 eV.", "N₂ and O₂ are taken as no richer than at 1000 K and 1 bar, and all else is at 0 K. With the Fermi level less than 1.41 eV below the conduction-band bottom its energy is below zero, so it would form until it had pushed the Fermi level back.", "Only the nearest neighbours are listed, so longer bonds may be left out. HSE06 often makes so wide a gap too narrow, by a few tenths of an eV or, in the widest, by over 2 eV, so levels may lie further from one edge or both than is given, and one just inside the true gap may be missed. The edges' error also passes into the formation energies of charged states, and of those with a shallow or localised carrier."]}, "run_times": {"this_property": ["Our DFT code, r²SCAN single point, 5 runs: from 16 s (32 atoms, 24 k-points) to 6.8 min (128 atoms, 1 k-point, spin-polarised) on 4 vCPUs, summing to 13 min.", "Our DFT code, HSE06 single point with band energies (32 atoms, 18 k-points, bands at 1 k-point): 2.4 min on 16 vCPUs (AMD EPYC).", "Our DFT code, r²SCAN single point with band energies (32 atoms, 48 k-points, bands at 4 k-points): 11 s on 16 vCPUs (AMD EPYC).", "Our DFT code, r²SCAN DFPT Γ-point phonons, permittivity and Born charges with their ground state (32 atoms, 24 k-points, further k-points of its own for the field's response): 73 s on 16 vCPUs (AMD EPYC).", "pydefect, finite-size charge corrections, 10 runs: 2 to 4 s each on 4 vCPUs, summing to 30 s.", "Its runs, timed or not, include those on the perfect crystal, and any on an element, but not those behind its hull of competing phases."]}}